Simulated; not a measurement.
{"material": "amorphous Ge₂₅As₁₅Te₆₀", "family": "selector and phase-change alloys", "design": {"base": "Te", "second": "As", "second_percent": 15, "third": "Ge", "third_percent": 25, "fourth": null, "fourth_percent": 0}, "nominal_atomic_percent": {"As": 15.0, "Ge": 25.0, "Te": 60.0}, "method": "One cell of this glass, which learned potentials quenched from the melt and DFT then relaxed. One cell's values scatter about the glass's. The melts were cooled under a load, which was chosen to bring six trial glasses near their measured densities. So fast a quench leaves more disorder than a real glass has, and the composition may really crystallise or unmix. VASP then calculated the cells in r²SCAN+rVV10 at one k-point, without spin. A cell counts as relaxed if no force is over 0.15 eV/Å. A learned potential proposes how the ions follow a strain or a field, and directions in which it slides are pinned. That can leave one cell's modulus a fifth too high. The moduli are Voigt's averages, an upper bound. Neighbours are counted within 0.4 Å of the sum of their covalent radii but not across four-membered rings, and their means are over the atoms. The mean bond length averages each kind of bond's median. The formation energy is from the elements' crystals and molecules, whose runs had their own cutoff and k-meshes, with no correction. The electrons' responses are plain r²SCAN's. The spectrum is of independent electrons on a finer mesh, with the empty bands raised by HSE06's shift. Tauc's line is fitted where α is 100,000 to 400,000 per cm. The index is at 1550 nm, from that spectrum alone. The index leaves out the defects' absorption, below the Tauc gap or under 0.25 eV in r²SCAN. A nearly gapless cell's index can be a fifth from the others'.", "check_against_measurements": {"summary": "Against measurements on chalcogenide films and glasses, this method's mean error, and its root-mean-square error in a change, were: density 3% low and 4% (32 cases, and 1 with no value); Young's modulus 14% low and 20% (32 cases); index 7% high and 11% (18 cases); dielectric constant κ 4% high and 24% (8 cases, and 2 with no value); Tauc gap 22% low and 29% (27 cases). Over amorphous materials of all sorts, they were 1% high and 2% for 50 bond lengths, and 1% high and 13% for 53 coordination numbers. Between like materials the Tauc gap did no better than predicting no change. There were too few cases to judge dielectric constant κ. No formation energy or thermal conductivity was compared.", "properties": {"density": {"bar": "met", "least_change_taken_as_resolved": "10%"}, "Young's modulus": {"bar": "missed, with an error in a change of 20%, against a bar of 13% and 44% for predicting no change", "least_change_taken_as_resolved": "22%"}, "refractive index": {"bar": "missed, with an error in a change of 11%, against a bar of 3.5% and 22% for predicting no change", "least_change_taken_as_resolved": "13%"}, "mean bond length": {"bar": "missed, with an error in a change of 2.7% among films, against a bar of 2% and 22% for predicting no change", "least_change_taken_as_resolved": "4%"}, "mean coordination number": {"bar": "missed, with an error in a change of 13% (15% among films), against a bar of 10% and 69% for predicting no change", "least_change_taken_as_resolved": "17%"}}, "failed": {"Tauc gap, between like materials": "an error in a change of 29%, against a bar of 9% and 24% for predicting no change"}}, "atoms_in_the_cell": {"As": 14, "Ge": 24, "Te": 58}, "density_g_per_cm3": 5.321, "youngs_modulus_gpa": 21.465, "mean_coordination": 2.729, "mean_bond_length_angstrom": 2.652, "formation_energy_ev_per_atom": 0.063, "bulk_modulus_gpa": 16.984, "shear_modulus_gpa": 8.324, "failures": [], "structure_from_the_learned_potential": {"cubic_cell_side_angstrom": 14.649, "positions_angstrom": {"As": [[0.727, 3.607, 3.25], [3.998, 5.031, 11.44], [7.205, 14.624, 1.286], [11.541, 6.333, 2.074], [3.878, 4.772, 4.826], [2.162, 6.466, 8.935], [0.617, 5.571, 7.242], [5.451, 11.972, 12.083], [6.324, 0.341, 9.193], [3.751, 13.486, 11.024], [5.205, 9.793, 1.917], [7.158, 6.069, 12.745], [1.932, 4.866, 12.857], [5.329, 4.598, 13.535]], "Ge": [[5.867, 7.848, 13.878], [12.599, 12.812, 1.401], [14.649, 5.29, 11.363], [12.426, 8.05, 9.49], [11.372, 2.954, 8.463], [4.723, 14.514, 7.325], [6.627, 12.086, 4.556], [1.978, 2.491, 12.353], [11.879, 6.29, 6.697], [12.864, 11.849, 9.944], [0.749, 6.075, 3.094], [9.236, 13.773, 2.325], [10.267, 10.141, 2.568], [8.236, 2.972, 0.167], [1.086, 14.12, 5.995], [9.077, 12.705, 10.561], [1.305, 11.935, 1.427], [8.707, 7.933, 3.446], [0.559, 12.828, 9.086], [4.926, 8.683, 9.94], [13.309, 5.537, 0.456], [2.489, 13.782, 13.128], [8.008, 5.439, 5.909], [13.915, 9.373, 2.208]], "Te": [[9.244, 3.07, 6.413], [6.456, 9.381, 4.298], [0.745, 7.114, 0.71], [0.774, 11.659, 6.669], [13.563, 0.854, 5.553], [7.195, 5.526, 3.475], [10.853, 5.973, 9.333], [14.492, 3.785, 9.172], [12.486, 11.321, 3.671], [9.509, 7.586, 6.108], [14.122, 10.943, 14.48], [6.5, 2.341, 12.982], [11.362, 8.542, 0.673], [11.505, 11.854, 7.678], [6.505, 2.766, 8.111], [12.331, 0.392, 7.949], [12.67, 9.314, 7.218], [11.776, 9.747, 11.365], [3.392, 11.849, 14.561], [5.171, 1.56, 5.425], [6.129, 11.017, 9.659], [2.562, 7.115, 4.634], [11.41, 13.549, 11.379], [11.087, 0.957, 2.349], [10.435, 1.586, 14.36], [13.17, 7.191, 3.992], [10.041, 11.993, 0.551], [3.245, 8.609, 7.908], [6.843, 6.967, 9.511], [2.989, 1.316, 14.411], [8.174, 3.992, 10.182], [14.516, 13.63, 12.879], [14.113, 3.118, 0.998], [3.212, 3.748, 2.441], [0.355, 7.765, 10.462], [0.392, 14.263, 2.209], [12.37, 5.429, 12.667], [4.505, 7.28, 1.365], [4.731, 12.071, 6.358], [8.353, 13.649, 8.203], [7.212, 2.332, 2.497], [5.506, 13.065, 2.421], [3.826, 8.416, 12.302], [1.782, 10.243, 3.271], [7.15, 9.915, 0.114], [8.859, 5.522, 14.638], [2.306, 3.627, 6.584], [2.542, 0.163, 3.973], [5.791, 6.266, 7.011], [11.588, 4.048, 5.198], [3.778, 2.565, 10.461], [9.076, 12.934, 4.788], [2.241, 0.377, 8.195], [9.992, 1.982, 10.637], [8.857, 10.082, 10.5], [14.314, 1.564, 11.655], [2.359, 11.379, 10.416], [7.501, 13.592, 12.452]]}}, "structure_relaxed_by_dft": {"cubic_cell_side_angstrom": 14.707, "positions_angstrom": {"As": [[0.96, 3.773, 3.101], [4.133, 5.006, 11.394], [7.185, 0.224, 1.337], [11.602, 6.339, 1.935], [4.053, 4.849, 4.755], [2.22, 6.517, 8.863], [0.646, 5.566, 7.199], [5.282, 11.996, 12.257], [6.46, 0.192, 9.146], [3.526, 13.474, 11.21], [5.315, 9.69, 1.885], [7.494, 6.185, 12.597], [2.147, 4.803, 12.958], [5.585, 4.82, 13.459]], "Ge": [[6.113, 7.97, 13.685], [12.486, 12.794, 1.685], [0.186, 5.162, 11.424], [12.551, 7.995, 9.655], [11.255, 2.769, 8.383], [4.84, 14.451, 7.29], [6.557, 12.052, 4.449], [2.216, 2.382, 12.513], [11.867, 6.3, 6.786], [12.734, 11.873, 9.864], [0.947, 6.238, 2.866], [9.186, 13.948, 2.347], [10.019, 10.162, 2.303], [8.269, 3.145, 0.311], [1.099, 14.556, 6.121], [9.047, 12.712, 10.792], [1.088, 11.933, 1.677], [8.99, 7.935, 3.625], [0.335, 13.162, 9.161], [4.864, 8.745, 9.895], [13.435, 5.589, 0.345], [2.308, 13.642, 13.35], [8.024, 5.45, 5.968], [13.78, 9.35, 2.301]], "Te": [[9.284, 3.02, 6.28], [6.576, 9.344, 4.252], [0.728, 7.289, 0.489], [0.318, 12.166, 6.634], [13.957, 1.755, 5.99], [7.282, 5.799, 3.497], [10.824, 6.03, 9.401], [14.652, 3.757, 9.14], [12.169, 11.06, 3.786], [9.465, 7.654, 6.345], [13.91, 11.101, 14.697], [6.56, 2.429, 13.141], [11.319, 8.539, 0.526], [11.196, 11.21, 7.792], [6.568, 2.634, 8.09], [11.822, 0.413, 7.126], [13.158, 9.337, 7.422], [11.898, 9.793, 11.519], [3.084, 11.62, 0.057], [5.16, 1.474, 5.388], [6.125, 11.046, 9.936], [2.851, 7.21, 4.326], [11.394, 13.611, 11.431], [11.027, 1.094, 2.528], [10.482, 1.709, 14.609], [13.313, 7.078, 3.909], [10.021, 12.301, 0.455], [3.18, 8.73, 7.866], [6.95, 7.254, 9.341], [3.007, 1.098, 14.631], [8.215, 3.968, 10.132], [14.389, 13.745, 13.148], [14.403, 3.233, 0.871], [3.503, 3.699, 2.433], [0.464, 7.666, 10.586], [0.238, 14.258, 2.507], [12.537, 5.274, 12.63], [4.806, 7.202, 1.108], [4.792, 12.007, 6.387], [8.478, 13.467, 8.308], [7.252, 2.507, 2.671], [5.58, 13.104, 2.203], [3.878, 8.365, 12.292], [1.427, 10.209, 3.547], [7.179, 10.098, 0.053], [8.996, 5.661, 0.014], [2.463, 3.711, 6.557], [2.588, 0.176, 4.021], [5.749, 5.833, 7.271], [11.458, 4.241, 5.021], [4.094, 2.447, 10.705], [8.947, 13.011, 4.779], [2.478, 0.393, 8.294], [9.926, 1.842, 10.591], [8.971, 10.065, 10.996], [0.052, 1.401, 11.473], [2.116, 11.475, 10.327], [7.311, 13.676, 12.532]]}}, "run_times": ["melt and quench on a learned NEP in LAMMPS, and an anneal on PET-MAD-S 1.6, 6 runs (96 to 104 atoms): 711 to 915 s each on 4 vCPUs (AMD EPYC, Intel Xeon).", "r²SCAN+rVV10 relaxation in VASP, 6 runs (96 to 104 atoms): 555 to 1,288 s each on 16 vCPUs (AMD EPYC, Intel Xeon).", "r²SCAN response to a field in VASP, 4 runs (96 to 104 atoms): 2,801 to 4,107 s each on 16 vCPUs (AMD EPYC, Intel Xeon).", "r²SCAN+rVV10 force constants in VASP, 4 runs (96 to 104 atoms): 519 to 1,252 s each on 16 vCPUs (AMD EPYC, Intel Xeon).", "r²SCAN+rVV10 elastic constants in VASP, 6 runs (96 to 104 atoms): 765 to 1,900 s each on 16 vCPUs (AMD EPYC, Intel Xeon).", "HSE06 levels in VASP, 4 runs (96 to 104 atoms): 162 to 324 s each on 16 vCPUs (AMD EPYC, Intel Xeon).", "r²SCAN optical spectrum in VASP, 4 runs (96 to 104 atoms): 582 to 774 s each on 16 vCPUs (AMD EPYC)."]}